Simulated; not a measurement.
{"material": "amorphous Al₅₄La₄₆ oxynitride with 14% N", "nominal_atomic_percent": {"Al": 22.48, "La": 19.15, "N": 8.17, "O": 50.19}, "how_its_cells_were_made": "The learned potential PET-MAD-S 1.6 cooled 6 melts of about 102 atoms (starting temperature 3700 to 4000 K) at 81 to 88 K/ps, with its pressure corrected to DFT's, to 45% of their starting temperature, and then to 300 K in a few ps. VASP, in r²SCAN+rVV10 without spin, then relaxed each glass's atoms and volume at 0 K. Springs kept the hot anions from pairing. So fast a quench leaves more disorder than a real glass has, and the composition may really crystallise or unmix.", "cell": "Number 4 of 6. One cell's values scatter about the glass's.", "atoms_in_the_cell": {"Al": 22, "La": 20, "N": 8, "O": 51}, "structure": {"method": "A learned potential's quench, last relaxed in r²SCAN+rVV10 by our DFT code.", "cubic_cell_side_angstrom": 11.316, "positions_angstrom": {"Al": [[0.62, 10.01, 3.51], [9.01, 1.39, 7.59], [1.07, 1.6, 4.1], [2.06, 7.83, 3.31], [2.96, 0.89, 7.25], [2.03, 7.68, 8.42], [10.96, 11.02, 5.99], [3.95, 6.01, 1.16], [7.16, 8.39, 4.69], [2.13, 9.57, 6.33], [9.54, 1.91, 2.59], [2.91, 2.93, 2.2], [7.91, 7.51, 7.33], [5.71, 5.76, 3.39], [7.63, 0.45, 9.93], [7.48, 3.97, 10.22], [5.66, 5.22, 7.56], [0.58, 2.38, 8.46], [10.77, 2.91, 5.75], [4.49, 8.27, 2.13], [0.89, 0.82, 1.43], [8.84, 8.86, 10.13]], "La": [[4.42, 7.27, 5.77], [10.69, 7.51, 5.3], [2.92, 4.44, 9.9], [5.57, 9.7, 7.83], [10.79, 5.7, 8.79], [6.44, 2.73, 1.52], [7.83, 11.26, 4.9], [5.54, 2.25, 8.34], [0.21, 4.67, 2.81], [7.38, 10.19, 1.19], [8.65, 6.02, 1.48], [8.29, 4.8, 5.23], [0.07, 10.54, 9.41], [0.93, 7.69, 0.1], [6.24, 6.79, 10.29], [10.14, 2.72, 11.03], [3.71, 0.2, 10.72], [2.01, 4.9, 5.97], [4.81, 3.01, 4.83], [4.13, 11.05, 3.73]], "N": [[5.48, 6.75, 1.89], [7.62, 2.2, 10.57], [1.57, 6.28, 9.56], [1.54, 0.19, 3.06], [3.29, 8.58, 7.34], [4.38, 1.88, 2.48], [6.16, 6.96, 7.5], [8.96, 10.64, 10.49]], "O": [[6.66, 6.74, 4.52], [5.79, 0.9, 5.07], [2.14, 3.05, 3.98], [0.7, 8.66, 2.41], [3.74, 8.53, 3.71], [10.44, 0.99, 1.42], [10.91, 5.88, 0.95], [7.76, 8.48, 8.8], [4.23, 2.32, 10.26], [10.4, 8.12, 9.85], [7.97, 8.06, 0.2], [2.88, 11.11, 5.88], [9.11, 2.64, 6.33], [0.48, 3.51, 7.15], [10.85, 4.58, 5.12], [1.39, 0.02, 11.29], [9.06, 4.7, 10.08], [4.91, 9.87, 1.56], [0.95, 6.89, 7.0], [4.27, 5.33, 4.36], [9.14, 6.27, 7.01], [4.17, 6.24, 10.75], [5.87, 9.34, 5.52], [6.87, 4.81, 0.34], [6.2, 4.54, 9.12], [1.79, 9.04, 9.62], [4.25, 0.21, 8.3], [1.49, 8.96, 4.75], [10.49, 10.3, 4.46], [7.98, 1.12, 2.79], [3.2, 4.48, 1.39], [1.67, 1.03, 8.45], [2.9, 7.39, 1.65], [10.69, 2.31, 3.87], [0.69, 3.49, 9.8], [0.46, 1.3, 5.78], [1.45, 6.35, 4.05], [7.43, 0.81, 8.14], [3.58, 2.46, 6.81], [3.88, 5.22, 7.47], [9.46, 6.26, 3.63], [10.31, 1.63, 8.75], [6.09, 10.92, 10.37], [7.54, 9.44, 3.36], [6.3, 3.98, 6.48], [6.65, 4.26, 3.37], [1.34, 2.54, 1.45], [0.54, 9.95, 7.03], [8.4, 8.51, 5.91], [9.43, 11.28, 6.71], [9.29, 3.52, 1.87]]}}, "density": {"method": "The volume that VASP's r²SCAN+rVV10 gave after the learned potential's quench.", "known_error": "It was 4% from the measured density (root mean square) in 45 oxide glasses and dense films.", "g_per_cm3": 4.93}, "thermal_conductivity": {"method": "Calculated by the harmonic theory of Allen and Feldman, in r²SCAN+rVV10 without spin, by our plane-wave PAW DFT code. That relaxed the cell's atoms again at its volume, to 0.003 eV/Å, and found its force constants by perturbation theory, at 500 eV and Γ. They were interpolated to 4×4×4 wavevectors, with the long-ranged forces of the Born charges. A mode's diffusivity sums its couplings to the others by the heat flux, and we gave that sum's delta function a Gaussian's standard deviation of 1.1 meV, which is four spacings of the lower half of the modes. The modes have Bose–Einstein statistics, and the structure is frozen at every temperature. Anharmonicity, the long free paths of sound waves, any electrons' heat and a film's interfaces are left out.", "known_error": "It usually reads low, and it failed its check on films. For about 55 bulk oxide glasses at room temperature, it gave a median 0.8 of the measured value, and 0.65 to 1.1 for eight in ten. About a quarter of those were measured as diffusivities, which we multiplied by our own heat capacities. For 19 oxide and nitride films the median was 0.8 too, but that range was 0.5 to 1.6, and it predicted the changes between one laboratory's films no better than assuming none. In–Zn and In–Ga–Zn oxides read 0.45 to 0.75, and no oxide of Hf or Zr could be checked. Other temperatures are nearly unchecked, and the cold values can be much lower still, as Si₃N₄'s was at 100 K.", "cautions": ["Some of these results are doubtful; see the notes after them."], "at_300_k_w_per_m_k": 0.758, "along_x_y_and_z_at_300_k_w_per_m_k": [0.715, 0.807, 0.75], "by_temperature_w_per_m_k": {"100 K": 0.38, "150 K": 0.527, "200 K": 0.632, "250 K": 0.705, "300 K": 0.758, "400 K": 0.823, "500 K": 0.859, "600 K": 0.881}, "notes_on_the_results": {"cautions": ["In this cell, some interpolated modes away from Γ are imaginary, and are left out."]}}, "dielectric_response": {"method": "Perturbation theory in r²SCAN+rVV10 by our DFT code, on a shifted 2×2×2 mesh, with the ions' part from the harmonic modes at Γ. One soft mode can dominate that part in a cell.", "known_error": "These weren't themselves checked against measurements. In 356 oxide cells both constants were a median 2% above those of a method in VASP, whose static constant erred by about 25% against measured oxides. That one was 1.6 to 1.8 times too high for five of nine films with much La or Zr, and only 0.4 to 0.6 of the four highest measured constants, those of Nb₂O₅, SrTa₂O₆, LaLuO₃ and a bismuth borate.", "electronic_dielectric_constant": 3.85, "static_dielectric_constant": 19.9, "mean_born_charges_e": {"Al": 2.58, "La": 3.99, "N": -2.64, "O": -2.26}}, "run_times": ["r²SCAN+rVV10 relaxation, perturbation theory with a field and Allen–Feldman sums in our DFT code (101 atoms): 533 s on 16 vCPUs (AMD EPYC)."]}